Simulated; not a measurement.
{"formula": "Sr5TaN5", "space_group": "Pbcm", "property": "electric field gradients and quadrupole couplings", "method": {"name": "r²SCAN", "program": "dft", "known_error": "In our tests on 74 crystals, 83 quadrupole couplings of various elements lay typically 10% from the measured ones, and within 25% four times in five, though small ones can be far off."}, "notes": ["The gradients are for atoms at rest. Vzz is the tensor's principal value of largest size. A coupling is the size of eQVzz/h, for the isotope's tabulated quadrupole moment Q (Stone, IAEA, INDC(NDS)-0833, 2021). A site's number counts its element's sites in the structure's order.", "Spin–orbit coupling is left out, which can move the gradients at and beside Ta. In our tests it moved some heavy elements' by next to nothing, and Bi's in Bi₂Se₃ by over half.", "The remaining notes are on the crystal's structure and ground state.", "The gap in r²SCAN is typically 20 to 30% too narrow, by our tests."], "caution": "Some of these results are doubtful; see the notes after them.", "structure": {"cell": {"a": 6.455, "b": 17.897, "c": 7.287}, "sites": [["Sr", "4c", 0.0408, 0.25, 0], ["Sr", "4d", 0.1864, 0.0802, 0.25], ["Sr", "4d", 0.4955, 0.7346, 0.25], ["Sr", "8e", 0.2902, 0.5751, 0.0066], ["Ta", "4d", 0.2791, 0.4068, 0.25], ["N", "4d", 0.0021, 0.9484, 0.25], ["N", "4d", 0.1427, 0.676, 0.25], ["N", "4d", 0.4751, 0.4889, 0.25], ["N", "8e", 0.3517, 0.1539, 0.5321]], "relaxed_in": "r²SCAN", "starting_structure": "a guess, made by putting other elements into another crystal's structure, and relaxing or resizing it with learned potentials"}, "values": {"sites": {"Sr1": {"Vzz_1e21_V_per_m2": 13.4, "asymmetry": 0.67, "isotope": "87Sr", "quadrupole_coupling_size_MHz": 98.8, "highest_NQR_line_MHz": 15.8}, "Sr2": {"Vzz_1e21_V_per_m2": 5.75, "asymmetry": 0.97, "isotope": "87Sr", "quadrupole_coupling_size_MHz": 42.4, "highest_NQR_line_MHz": 6.5}, "Sr3": {"Vzz_1e21_V_per_m2": 10.0, "asymmetry": 0.7, "isotope": "87Sr", "quadrupole_coupling_size_MHz": 74.1, "highest_NQR_line_MHz": 11.8}, "Sr4": {"Vzz_1e21_V_per_m2": 8.33, "asymmetry": 0.4, "isotope": "87Sr", "quadrupole_coupling_size_MHz": 61.4, "highest_NQR_line_MHz": 10.1}, "Ta": {"Vzz_1e21_V_per_m2": -14.9, "asymmetry": 0.4, "isotope": "181Ta", "quadrupole_coupling_size_MHz": 1143, "highest_NQR_line_MHz": 241}, "N1": {"Vzz_1e21_V_per_m2": -4.16, "asymmetry": 0.21, "Vzz_axis": "towards a neighbouring Ta", "isotope": "14N", "quadrupole_coupling_size_MHz": 2.06, "highest_NQR_line_MHz": 1.65}, "N2": {"Vzz_1e21_V_per_m2": -1.32, "asymmetry": 0.98, "isotope": "14N", "quadrupole_coupling_size_MHz": 0.653, "highest_NQR_line_MHz": 0.65}, "N3": {"Vzz_1e21_V_per_m2": -1.22, "asymmetry": 0.38, "Vzz_axis": "towards a neighbouring Ta", "isotope": "14N", "quadrupole_coupling_size_MHz": 0.603, "highest_NQR_line_MHz": 0.509}, "N4": {"Vzz_1e21_V_per_m2": -1.83, "asymmetry": 0.22, "Vzz_axis": "at 16° to its shortest bond (to Ta)", "isotope": "14N", "quadrupole_coupling_size_MHz": 0.905, "highest_NQR_line_MHz": 0.729}}}, "ground_state": {"method": "r²SCAN", "program": "dft", "energy_above_hull_meV_per_atom": 0, "magnetic_order": "none"}, "notes_on_the_results": {"notes": ["By Löwdin's projections, N1's p orbital along the axis of Vzz holds 1.45 electrons, and the two across it 1.37 each on average; N2's p orbital along the axis of Vzz holds 1.44 electrons, and the two across it 1.39 each on average; N4's p orbital along the axis of Vzz holds 1.42 electrons, and the two across it 1.40 each on average. These counts move charge from anions to cations, so they compare only between sites with like neighbours, and to about 0.03 electron. In our tests an imbalance of under 0.2 electron followed the gradient poorly.", "Where the asymmetry is near 1, Vzz's sign and axis say little."]}, "run_times": {"this_property": ["r²SCAN single point with electric field gradients (44 atoms, 60 k-points): 25 s on 16 vCPUs (AMD EPYC).", "r²SCAN single point (44 atoms, 60 k-points): 39 s on 16 vCPUs (AMD EPYC).", "Together these used 17 vCPU-minutes."]}}